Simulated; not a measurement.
{"formula": "LaNiO3", "space_group": "R-3c", "property": "vacancy", "of": {"defect": "O vacancy", "charge": 0}, "method": {"name": "r²SCAN+U (U = 2.4 eV on Ni) supercell, relaxed in a fixed cell", "program": "dft"}, "notes": ["It is in a ferromagnetic supercell of 60 atoms that repeats every 9.3 Å.", "The crystal is a metal, so the vacancy's electrons weren't started on chosen atoms, where a U might hold them.", "With a U, the energy of elemental O has a shift that is fitted to measured formation enthalpies.", "In the compound the chemical potential of O is at most its element's, and wherever it is lower, the vacancy costs less by as much.", "The remaining notes are on the crystal's structure and ground state.", "r²SCAN+U can choose the wrong magnetic order, or give one to a crystal that really has none."], "caution": "The crystal's structure or ground state is in some doubt; see the notes after the results.", "structure": {"cell": {"a": 5.484, "c": 13.116}, "sites": [["La", "6a", 0, 0, 0.25], ["Ni", "6b", 0, 0, 0], ["O", "18e", 0.446, 0, 0.25]], "relaxed_in": "r²SCAN+U (U = 2.4 eV on Ni)", "starting_structure": "a measured one from the Crystallography Open Database"}, "values": {"formation_energy_with_its_atom_put_in_its_element_eV": 1.8, "the_same_with_no_atom_moved_eV": 2.87, "element_as": "O₂'s fitted energy", "change_of_net_moment_muB": 2.0}, "ground_state": {"method": "r²SCAN+U", "program": "dft", "energy_above_hull_meV_per_atom": 0, "magnetic_order": "ferromagnetic"}, "notes_on_the_results": {"notes": ["Relaxing moves the nearest atoms: 2 Ni by 0.04 Å outwards on average.", "A learned potential (PET-OMat) gave DFT its first guess, and found no other low minimum by pushing the atoms around this vacancy.", "The remaining notes are on the crystal's structure and ground state.", "The Ni ions lie on a symmetry axis and, by a rough count from the net moment, may have their d level partly filled, and no run started from a Jahn–Teller distortion that alternates from ion to ion. So r²SCAN+U could have missed a gap that needs such a distortion, or an order of the orbitals or charges.", "The crystal comes out as a metal with its U, which suits insulators: a U favours moments, and an order of charges or orbitals that would open a gap can be missed."]}, "run_times": {"this_property": ["The learned potential PET-OMat, relaxations of a supercell with a vacancy (59 atoms, 1 defect position): 32 s on 16 vCPUs (Intel Xeon).", "r²SCAN+U relaxation in a fixed cell, 2 runs (3×3×3 k-mesh, spin-polarised): 2.5 min (59 atoms, 4 steps) and 3.0 min (60 atoms, 5 steps) on 16 vCPUs (AMD EPYC).", "r²SCAN+U single point, 2 runs (spin-polarised): 94 s (10 atoms, 1,440 k-points) and 2.0 min (59 atoms, 3×3×3 k-mesh) on 16 vCPUs (AMD EPYC).", "r²SCAN+U single point (10 atoms, 162 k-points, spin-polarised): 20 s on 4 vCPUs (AMD EPYC).", "r²SCAN+U single point (59 atoms, 240 k-points, spin-polarised): 8.8 min on 32 vCPUs (AMD EPYC).", "Together these used 7.3 vCPU-hours.", "Its runs, timed or not, include those on the perfect crystal, but not any shared ones behind its element's energy."]}}